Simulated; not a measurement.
{"formula": "BaTa2As2", "space_group": "I4/mmm", "property": "electric field gradients and quadrupole couplings", "method": {"name": "r²SCAN", "program": "dft", "known_error": "In our tests on 74 crystals, 83 quadrupole couplings of various elements lay typically 10% from the measured ones, and within 25% four times in five, though small ones can be far off."}, "notes": ["The gradients are for atoms at rest. Vzz is the tensor's principal value of largest size. A coupling is the size of eQVzz/h, for the isotope's tabulated quadrupole moment Q (Stone, IAEA, INDC(NDS)-0833, 2021).", "Spin–orbit coupling is left out, which can move the gradients at and beside Ta. In our tests it moved some heavy elements' by next to nothing, and Bi's in Bi₂Se₃ by over half."], "caution": "Some of these results are doubtful; see the notes after them.", "structure": {"cell": {"a": 4.033, "c": 14.371}, "sites": [["Ba", "2a", 0, 0, 0], ["Ta", "4d", 0, 0.5, 0.25], ["As", "4e", 0, 0, 0.3707]], "relaxed_in": "r²SCAN", "starting_structure": "a calculated one from the Alexandria database"}, "values": {"sites": {"Ba": {"Vzz_1e21_V_per_m2": -9.81, "asymmetry": 0.0, "isotope": "137Ba", "quadrupole_coupling_size_MHz": 56.0, "highest_NQR_line_MHz": 28.0}, "Ta": {"Vzz_1e21_V_per_m2": 20.0, "asymmetry": 0.0, "isotope": "181Ta", "quadrupole_coupling_size_MHz": 1531, "highest_NQR_line_MHz": 328}, "As": {"Vzz_1e21_V_per_m2": 1.35, "asymmetry": 0.0, "Vzz_axis": "along c", "isotope": "75As", "quadrupole_coupling_size_MHz": 10.1, "highest_NQR_line_MHz": 5.06}}}, "ground_state": {"method": "r²SCAN", "program": "dft", "energy_above_hull_meV_per_atom": 45, "magnetic_order": "none"}, "notes_on_the_results": {"notes": ["By Löwdin's projections, As's p orbital along the axis of Vzz holds 1.24 electrons, and the two across it 1.28 each on average. These counts move charge from anions to cations, so they compare only between sites with like neighbours, and to about 0.03 electron. In our tests an imbalance of under 0.2 electron followed the gradient poorly.", "At Ba and Ta, a coarser mesh of k-points may change the gradient by up to a quarter, or by 0.04 × 10²¹ V/m² where it is small."]}, "run_times": {"this_property": ["r²SCAN single point with electric field gradients, 2 runs (5 atoms): 18 s (1,728 k-points) and 24 s (3,200 k-points) on 4 vCPUs (AMD EPYC).", "r²SCAN single point (5 atoms, 800 k-points): 15 s on 4 vCPUs (AMD EPYC).", "Together these used 3.8 vCPU-minutes."]}}